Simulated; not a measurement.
{"series": "Core levels after adsorption of the compounds MCl4 on Si(100)-(2×1), with one F on each dimer atom", "what_changes": "the central atom M", "about": "These values are gathered from the members' own records, and the series may have further members that aren't given here. A pair of members is compared in the methods that have both. The methods disagree on it if two put it in opposite orders, each by more than any stated margin, and it's otherwise too close to tell if one is within that margin. Signs are counted likewise. A percentage is null where the mean size is within the margin. Agreement between methods doesn't show that they're right.", "quantities": [{"quantity": "shift of the named atom's line from the free molecule's, in eV", "methods_and_checks": ["Plane-wave PAW DFT in VASP 6.6.1, as the difference of total energies with and without a core hole, corrected on a surface for the hole's periodic images. Each functional takes the same structure, which r²SCAN+rVV10 in our DFT code relaxed, mostly from a learned potential's proposal. Each element's binding energies are tied to one measured line, so the functionals' agreement on their size shows little, and it's their changes between members that test them. The runs have a frozen core, and on our test molecules r²SCAN's 2p shifts of Al, Si, P and S were on average 6 to 7% larger than all-electron PySCF's, by up to 0.6 eV, and some metals' were off by as large a share or more. A small shift whose initial- and final-state parts nearly cancel can be off by a larger one. A member with unlike atoms of an element gives the sort that its note names. Unless the quantity names an element, that atom can be of another element from one member to the next, as the one that binds comes first. Outside metals each face has its own zero, its vacuum level, so a change of binding energy between faces includes that of their potentials, and spectra wouldn't show it as it stands. Members can differ in their site and coverage, and their own records have the known errors."], "members": [{"member": "ZrCl4", "note": "3d5/2 of Zr in ZrCl4, bonded to 4 Cl, and to 2 F of the surface; counted from free ZrCl4's Zr bonded to 4 Cl; its own record has a doubt; its sort is unchecked against measurements. Its energy was slow to settle, probably as electrons drifted into a level that the hole pulls down, so every functional's value may include some or all of that transfer.", "HSE06": -0.94, "PBEsol": -1.03}, {"member": "HfCl4", "note": "4f7/2 of Hf in HfCl4, bonded to 4 Cl, and to F of the surface; counted from free HfCl4's Hf bonded to 4 Cl; its own record has a doubt; its sort is unchecked against measurements. Its energy was slow to settle, probably as electrons drifted into a level that the hole pulls down, so every functional's value may include some or all of that transfer.", "HSE06": -0.89}]}, {"quantity": "Cl 2p3/2 binding energy from the clean face's vacuum level, in eV", "methods_and_checks": ["Plane-wave PAW DFT in VASP 6.6.1, as the difference of total energies with and without a core hole, corrected on a surface for the hole's periodic images. Each functional takes the same structure, which r²SCAN+rVV10 in our DFT code relaxed, mostly from a learned potential's proposal. Each element's binding energies are tied to one measured line, so the functionals' agreement on their size shows little, and it's their changes between members that test them. The runs have a frozen core, and on our test molecules r²SCAN's 2p shifts of Al, Si, P and S were on average 6 to 7% larger than all-electron PySCF's, by up to 0.6 eV, and some metals' were off by as large a share or more. A small shift whose initial- and final-state parts nearly cancel can be off by a larger one. A member with unlike atoms of an element gives the sort that its note names. Unless the quantity names an element, that atom can be of another element from one member to the next, as the one that binds comes first. Outside metals each face has its own zero, its vacuum level, so a change of binding energy between faces includes that of their potentials, and spectra wouldn't show it as it stands. Members can differ in their site and coverage, and their own records have the known errors."], "members": [{"member": "ZrCl4", "note": "2p3/2 of Cl in ZrCl4, bonded to Zr; its sort is unchecked against measurements", "r²SCAN": 204.86, "HSE06": 204.9, "PBEsol": 204.85}, {"member": "HfCl4", "note": "2p3/2 of Cl in HfCl4, bonded to Hf; its sort is unchecked against measurements", "r²SCAN": 205.0, "HSE06": 205.03, "PBEsol": 204.99}], "agreement": {"margin": 0.1, "all methods": {"on_each_member's_sign": {"agree": 2, "disagree": 0}, "on_each_pair's_order": {"agree": 1, "disagree": 0}}, "HSE06 against r²SCAN": {"on_each_member's_sign": {"agree": 2, "disagree": 0}, "on_each_pair's_order": {"agree": 1, "disagree": 0}, "mean_difference": 0.035, "mean_absolute_difference_as_percent_of_the_mean_size": 0.0, "mean_absolute_difference_in_changes_between_members_as_percent_of_their_mean_size": 7.1}, "PBEsol against r²SCAN": {"on_each_member's_sign": {"agree": 2, "disagree": 0}, "on_each_pair's_order": {"agree": 1, "disagree": 0}, "mean_difference": -0.01, "mean_absolute_difference_as_percent_of_the_mean_size": 0.0, "mean_absolute_difference_in_changes_between_members_as_percent_of_their_mean_size": 0.0}}}]}